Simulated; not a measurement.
{"formula": "Sc2O3", "space_group": "Ia-3", "property": "lattice thermal conductivity", "of": {"temperature_K": 600}, "method": {"name": "the phonons' Boltzmann equation with three-phonon, four-phonon and isotope scattering, and wave-like tunnelling between branches, on forces from r²SCAN", "program": "Our DFT code, phono3py 4.13 and FourPhonon 1.3, with our own scripts for the force constants", "known_error": "In our test of r²SCAN near 300 K on 44 crystals that are bonded in three dimensions, it lay typically 13% above single crystals' measured values and 50% above polycrystals', and one in ten was off by a factor of 2."}, "notes": ["The conductivity is a mean over directions, for the perfect lattice as it is at 0 K, whether or not that survives to this temperature.", "The force constants were fitted to the forces in 36 randomly displaced supercells, with Born charges found by perturbation theory in our DFT code with r²SCAN.", "The strongest bonds set the cubic forces' share, which says little of a loosely held atom.", "The carriers' medians are weighted by the heat that each mode carries, and that of the free path needn't be the product of the other two. These medians follow whichever modes still carry the heat, so more scattering can raise them.", "Branches are counted from the lowest at each wavevector.", "The phonons' mesh has 125 wavevectors, and a listed mode's share of the heat is that of all its equivalent wavevectors together. The modes nearest Γ also stand for the longer waves that the mesh misses, so their shares, and those of the lowest frequencies, depend on the mesh.", "Tunnelling between branches is in the conductivity, and is left out of the shares of the heat and of the medians. Tunnelling isn't calculated again for any figure in grains, with one isotope or without four-phonon scattering.", "The grains' walls are taken to scatter every phonon.", "Wavevectors q are in the reciprocal axes of the conventional cell.", "The remaining notes are on the crystal's structure and ground state.", "The gap in r²SCAN is typically 20 to 30% too narrow, by our tests."], "caution": "The crystal's structure or ground state is in some doubt; see the notes after the results.", "structure": {"cell": {"a": 9.836}, "sites": [["Sc", "8a", 0, 0, 0], ["Sc", "24d", 0.2859, 0, 0.25], ["O", "48e", 0.0955, 0.1415, 0.6311]], "relaxed_in": "r²SCAN", "starting_structure": "a measured one from the Crystallography Open Database"}, "values": {"conductivity_W_per_m_K": 7.0, "isotopically_pure_conductivity_W_per_m_K": 7.0, "conductivity_in_100_nm_grains_W_per_m_K": 5.3, "lattice_thermal_diffusivity_mm2_per_s": 2.2, "isochoric_heat_capacity_MJ_per_m3_K": 3.23, "heat_carriers": {"median_free_path_nm": 31, "median_speed_km_per_s": 4.4, "median_lifetime_ps": 5.9, "percent_of_heat_capacity_that_carries_half_the_heat": 0.56}, "frequency_below_which_heat_is_carried_cm-1": {"50%": 82, "90%": 222}, "percent_of_heat_by_frequency_cm-1": {"0 to 50": 26, "50 to 100": 34, "100 to 150": 19, "150 to 200": 9, "200 to 250": 5, "250 to 300": 3, "over 300": 4}, "percent_of_heat_by_branch": {"1": 34, "2": 19, "3": 20, "4": 3, "5": 1, "6": 1, "7 to 120": 22}, "modes_that_carry_the_most_heat": [{"branch": 1, "at": "q = (1/5, 1/5, 0)", "equivalent_wavevectors": 12, "frequency_cm-1": 43, "speed_km_per_s": 4.4, "lifetime_ps": 35, "percent_of_heat": 18.6}, {"branch": 3, "at": "q = (1/5, 1/5, 0)", "equivalent_wavevectors": 12, "frequency_cm-1": 84, "speed_km_per_s": 8.5, "lifetime_ps": 6.6, "percent_of_heat": 13.0}, {"branch": 2, "at": "q = (1/5, 1/5, 0)", "equivalent_wavevectors": 12, "frequency_cm-1": 47, "speed_km_per_s": 4.9, "lifetime_ps": 12, "percent_of_heat": 7.5}, {"branch": 1, "at": "q = (2/5, 1/5, 1/5)", "equivalent_wavevectors": 24, "frequency_cm-1": 76, "speed_km_per_s": 4.5, "lifetime_ps": 7.5, "percent_of_heat": 6.2}, {"branch": 2, "at": "q = (2/5, 1/5, 1/5)", "equivalent_wavevectors": 24, "frequency_cm-1": 76, "speed_km_per_s": 4.3, "lifetime_ps": 5.8, "percent_of_heat": 4.3}, {"branch": 3, "at": "q = (2/5, 0, 0)", "equivalent_wavevectors": 6, "frequency_cm-1": 116, "speed_km_per_s": 8.3, "lifetime_ps": 4.7, "percent_of_heat": 3.7}, {"branch": 1, "at": "q = (2/5, 2/5, 0)", "equivalent_wavevectors": 12, "frequency_cm-1": 85, "speed_km_per_s": 4.1, "lifetime_ps": 8.9, "percent_of_heat": 2.9}, {"branch": 1, "at": "q = (2/5, 0, 0)", "equivalent_wavevectors": 6, "frequency_cm-1": 65, "speed_km_per_s": 4.7, "lifetime_ps": 6.3, "percent_of_heat": 1.6}], "heat_capacity_weighted_anharmonic_linewidth_percent_of_frequency": 2.8, "cubic_forces_at_classical_thermal_displacements_percent_of_harmonic": 19, "four_phonon_percent_of_heat_carrying_phonons_scattering": 4, "tunnelling_percent_of_conductivity": 22}, "measured": ["The measured thermal conductivity of the lattice is 16.5 W/(m K), on a single crystal (quoted by Sanghera et al., Materials, 2012).", "Defects scatter too, so a real sample's value tends to lie below a perfect crystal's."], "ground_state": {"method": "r²SCAN", "program": "our DFT code", "energy_above_hull_meV_per_atom": 0, "magnetic_order": "none"}, "notes_on_the_results": {"notes": ["The conductivity would be 4% higher without four-phonon scattering, and 1% higher in the relaxation-time approximation.", "Our own correction for the longest sound waves, which phono3py's mesh samples poorly, gives 15% of the conductivity.", "A separate calculation of its harmonic spectrum, by frozen waves, found no imaginary mode at its own wavevectors.", "The remaining notes are on the crystal's structure and ground state.", "Only estimates put some other structures of this formula higher, so one may still be lower. They rest partly on a stored DFT result in ABINIT's r²SCAN, shifted by a fit to the scale of our DFT code's r²SCAN, and partly on a structure that a learned potential relaxed, and DFT didn't."]}, "run_times": {"this_property": ["Drawing of randomly displaced supercells: 4 s on 4 vCPUs (Intel Xeon).", "Our DFT code, r²SCAN single point, 40 runs: from 13 s (120 atoms, 2 k-points) to 3.0 min (200 atoms, 4 k-points) on 16 vCPUs, summing to 37 min.", "Our DFT code, r²SCAN DFPT permittivity and Born charges with their ground state (40 atoms, 3×3×3 k-mesh): 2.2 min on 16 vCPUs (Intel Xeon).", "phono3py and FourPhonon, phonon Boltzmann transport with three-phonon scattering and randomly sampled four-phonon processes, after a fit of force constants to given forces (40 atoms, 125 three-phonon q-points): 3.4 min on 16 vCPUs (Intel Xeon).", "Together these used 11 vCPU-hours."]}}